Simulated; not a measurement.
{"formula": "Ag4BrCl2F", "space_group": "Pmn2_1", "property": "relaxed structure and formation energy", "method": {"name": "r²SCAN+rVV10", "program": "dft"}, "notes": ["The hull is built from a list of measured and predicted phases of these elements, in the same method. Most of those were relaxed by a learned potential and then loosely by DFT, which in a few left the potential's cell as it was.", "In our tests the cohesive energies of 22 transition metals missed by 0.4 eV per atom on average, and a compound carries its elements' errors in proportion.", "A label such as Ag1 counts that element's sites, in the structure's order.", "The formation energy is relative to fcc Ag, solid Br₂, Cl₂ molecules and F₂ molecules.", "Our list of phases has no other structure of this formula, so none was compared.", "r²SCAN+rVV10 puts Cu's and Ag's filled d levels too high, so such a compound's gap is typically 1 to 2 eV too narrow, and can close."], "caution": "Some of these results are doubtful; see the notes after them.", "values": {"formation_energy_eV_per_atom": -0.684, "energy_above_hull_meV_per_atom": 55, "cohesive_energy_eV_per_atom": 2.89, "band_gap_eV": 1.14, "gap_is_direct": false, "least_direct_gap_eV": 1.85, "density_g_per_cm3": 5.94, "volume_Å3_per_atom": 21.0, "magnetic_order": "none", "dimensions_of_bonding": 3, "is_polar": true, "nearest_neighbours_Å": {"Ag–F": 2.29, "Ag–Cl": 2.42, "Ag–Br": 2.7}, "neighbours": {"Ag1": "1 F at 2.29 Å, 2 Br at 2.73 and 2.74 Å and 2 Cl at 2.81 Å", "Ag2": "2 Cl at 2.42 Å, 2 F at 2.65 and 2.97 Å, 2 Ag at 3.01 Å and 1 Br at 3.04 Å", "Ag3": "1 F at 2.39 Å, 3 Cl (1 at 2.68, 1 at 2.72 and 1 at 2.75 Å), 1 Br at 2.70 Å and 1 Ag at 3.01 Å", "Br": "5 Ag at 2.70 to 3.04 Å", "Cl": "5 Ag at 2.42 to 2.81 Å", "F": "4 Ag (1 at 2.29, 2 at 2.39 and 1 at 2.65 Å)"}, "lowest_mixture_of_other_formulas": [{"formula": "AgCl", "space_group": "Fm-3m", "share_of_atoms": 0.5, "formation_energy_eV_per_atom": -0.673, "structure_is_from": "the Materials Project"}, {"formula": "Ag5Br2F3", "space_group": "C2/m", "share_of_atoms": 0.417, "formation_energy_eV_per_atom": -0.879, "structure_is_from": "Alexandria"}, {"formula": "AgBr", "space_group": "Fm-3m", "share_of_atoms": 0.083, "formation_energy_eV_per_atom": -0.436, "structure_is_from": "the Materials Project"}], "energy_above_that_mixture_meV_per_atom": 55}, "structure": {"cell": {"a": 8.046, "b": 7.638, "c": 5.467}, "sites": [["Ag", "2a", 0, 0.0353, 0.0159], ["Ag", "2a", 0, 0.6517, 0.5], ["Ag", "4b", 0.2903, 0.6741, 1.0143], ["Br", "2a", 0, 0.0492, 0.5175], ["Cl", "4b", 0.2002, 0.3367, 0.0166], ["F", "2a", 0, 0.7363, 0.0298]], "relaxed_in": "r²SCAN+rVV10", "before_relaxation": {"source": "a calculated one from the Alexandria database", "space_group": "Pmn2_1", "cell": {"a": 8.469, "b": 7.44, "c": 6.724}, "sites": [["Ag", "2a", 0, 0.1344, 0], ["Ag", "2a", 0, 0.7956, 0.4516], ["Ag", "4b", 0.2364, 0.6764, 0.9891], ["Br", "2a", 0, 0.1408, 0.5916], ["Cl", "4b", 0.2421, 0.339, 0.0946], ["F", "2a", 0, 0.826, 0.0937]]}}, "notes_on_the_results": {"notes": ["DFT reaches this structure both by itself and after a learned potential has taken the relaxation's first steps. No distortion of lower symmetry was looked for, except any that an order of spins or orbitals brings, so the crystal may be unstable against one.", "The crystal's relaxation moved far from the starting structure.", "Through its 2 Br, 2 Cl and 1 F, Ag1 shares edges with 6 Ag, and corners with 8 Ag (Ag–F/Cl/Br–Ag 101 to 176°). Through its 1 Br, 2 Cl and 2 F, Ag2 shares edges with 6 Ag, and corners with 8 Ag (Ag–Cl/Br/F–Ag 72 to 153°). Through its 1 Br, 3 Cl and 1 F, Ag3 shares edges with 6 Ag, and corners with 8 Ag (Ag–Cl/Br/F–Ag 72 to 175°).", "No lower state came from starting with parallel or opposed spins.", "The band gap is indirect, from a point near k = (0.03, 0.01, 0.48) to Γ. The least direct gap lies at Γ. Here k is in the reciprocal axes of the conventional cell."], "on_the_method": {"known_error": "On compounds with a large volume per atom in our tests, it missed measured formation enthalpies by 0.06 eV per atom and volumes by 1.7% on average. Its competing phases and elements may have used any of our builds. Put on one zero, their energies agreed within 0.13 meV per atom in nine of ten, but about one magnetic run in fifty ended in another state."}}, "run_times": {"relaxation_and_ground_state": ["The learned potential PET-MAD, first guess at the structure, which DFT may not use (16 atoms): 22 s on 4 vCPUs (AMD EPYC).", "r²SCAN+rVV10 single point, 3 runs (16 atoms, 24 k-points): from 23 s (light settings) to 36 s (spin-polarised) on 4 vCPUs (Intel Xeon), summing to 91 s.", "r²SCAN+rVV10 single point, 2 runs (spin-polarised, light settings): 10 s (16 atoms, 24 k-points) and 23 s (32 atoms, 12 k-points) on 16 vCPUs.", "r²SCAN+rVV10 relaxation, 5 runs (16 atoms): from 10 s (24 k-points, 6 steps) to 26 s (3×3×3 k-mesh, 11 steps) on 16 vCPUs, summing to 81 s.", "r²SCAN+rVV10 single point with band energies (16 atoms, 24 k-points, bands at 56 k-points): 16 s on 16 vCPUs (Intel Xeon).", "r²SCAN+rVV10 single point with band energies, 5 runs (16 atoms, 24 k-points): from 26 s (bands at 19 k-points) to 40 s (bands at 17 k-points) on 4 vCPUs (Intel Xeon), summing to 2.8 min.", "Together these used 54 vCPU-minutes."]}}